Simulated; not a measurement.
{"material": "amorphous Ti₅₀Si₂₄La₁₃Nb₁₃ oxide", "nominal_atomic_percent": {"La": 4.33, "Nb": 4.33, "O": 66.67, "Si": 8.0, "Ti": 16.67}, "how_its_cells_were_made": "The learned potential PET-MAD-S 1.6 cooled 6 melts of about 100 atoms (starting temperature 3100 to 3900 K) at 67 to 87 K/ps, with its pressure corrected to DFT's, to 45% of their starting temperature, and then to 300 K in a few ps. VASP, in r²SCAN+rVV10 without spin, then relaxed each glass's atoms and volume at 0 K. Springs kept the hot anions from pairing. So fast a quench leaves more disorder than a real glass has, and the composition may really crystallise or unmix.", "cell": "Number 5 of 6. One cell's values scatter about the glass's.", "atoms_in_the_cell": {"La": 5, "Nb": 5, "O": 68, "Si": 8, "Ti": 16}, "structure": {"method": "A learned potential's quench, last relaxed in r²SCAN+rVV10 by our DFT code.", "cubic_cell_side_angstrom": 10.884, "positions_angstrom": {"La": [[9.55, 9.89, 8.49], [3.48, 4.58, 3.21], [4.92, 10.34, 0.56], [6.15, 3.51, 9.2], [8.1, 8.0, 5.27]], "Nb": [[8.14, 6.85, 9.42], [2.59, 10.56, 2.98], [0.44, 3.25, 1.74], [8.45, 1.47, 0.75], [3.78, 0.72, 8.02]], "O": [[5.68, 0.43, 7.9], [6.39, 6.54, 8.83], [10.41, 1.88, 2.7], [0.27, 2.91, 5.31], [4.42, 6.75, 4.07], [7.88, 10.3, 6.83], [10.57, 1.0, 8.59], [8.24, 8.66, 10.26], [5.12, 3.05, 3.08], [2.22, 7.64, 5.89], [0.83, 4.35, 3.2], [4.18, 7.81, 10.25], [4.66, 6.21, 1.45], [10.29, 6.5, 9.76], [7.3, 10.66, 0.74], [0.83, 1.92, 0.13], [4.59, 0.18, 2.94], [9.82, 10.26, 4.09], [7.6, 1.95, 10.14], [1.83, 5.22, 7.47], [10.64, 3.84, 8.79], [4.55, 7.76, 7.44], [7.08, 6.7, 3.08], [2.28, 6.38, 0.28], [4.17, 2.67, 8.19], [2.99, 3.63, 5.23], [9.82, 0.2, 0.27], [1.99, 1.2, 3.81], [0.81, 10.19, 1.98], [8.69, 7.62, 7.87], [6.06, 8.98, 3.94], [1.62, 2.77, 7.39], [2.3, 3.57, 9.79], [10.65, 5.88, 6.29], [4.13, 10.1, 9.33], [7.04, 4.35, 1.89], [3.63, 9.77, 4.79], [2.37, 1.03, 9.39], [6.29, 8.44, 1.19], [9.04, 3.85, 6.57], [0.15, 8.73, 6.89], [4.78, 5.07, 7.42], [8.26, 4.84, 9.38], [4.26, 5.09, 9.91], [0.69, 0.38, 5.84], [2.41, 3.12, 1.61], [7.5, 1.89, 2.36], [7.09, 2.16, 6.81], [7.33, 3.56, 4.46], [0.19, 7.58, 1.49], [3.41, 1.04, 6.25], [10.21, 7.47, 3.91], [8.86, 1.58, 5.14], [2.72, 0.36, 1.04], [4.71, 1.93, 10.75], [5.97, 0.35, 5.25], [8.17, 6.32, 0.6], [8.81, 8.91, 2.05], [6.62, 6.67, 6.18], [2.6, 9.91, 7.51], [9.28, 5.32, 2.82], [1.43, 9.27, 4.04], [1.83, 7.51, 8.77], [1.86, 6.58, 3.35], [9.54, 3.15, 0.56], [0.72, 9.26, 10.25], [3.61, 8.68, 2.44], [0.16, 5.01, 0.87]], "Si": [[5.56, 6.49, 7.36], [6.73, 0.54, 6.67], [5.12, 10.27, 4.28], [7.75, 9.1, 0.89], [6.69, 3.17, 2.99], [7.91, 5.7, 2.06], [3.9, 6.34, 0.01], [8.09, 2.88, 5.71]], "Ti": [[0.08, 6.1, 2.7], [2.97, 2.22, 0.07], [1.49, 9.65, 6.04], [3.45, 8.51, 8.65], [0.81, 10.85, 0.29], [5.45, 7.51, 2.68], [3.19, 4.29, 8.3], [9.87, 4.62, 10.23], [2.91, 7.8, 4.06], [0.85, 7.36, 10.6], [10.44, 8.99, 2.93], [10.42, 1.11, 4.45], [10.87, 4.1, 6.73], [1.07, 6.92, 7.07], [2.11, 2.21, 5.57], [0.85, 2.23, 9.0]]}}, "density": {"method": "The volume that VASP's r²SCAN+rVV10 gave after the learned potential's quench.", "known_error": "It was 4% from the measured density (root mean square) in 45 oxide glasses and dense films.", "g_per_cm3": 4.17}, "thermal_conductivity": {"method": "Calculated by the harmonic theory of Allen and Feldman, in r²SCAN+rVV10 without spin, by our plane-wave PAW DFT code. That relaxed the cell's atoms again at its volume, to 0.003 eV/Å, and found its force constants by perturbation theory, at 500 eV and Γ. They were interpolated to 4×4×4 wavevectors, with the long-ranged forces of the Born charges. A mode's diffusivity sums its couplings to the others by the heat flux, and we gave that sum's delta function a Gaussian's standard deviation of 1.2 meV, which is four spacings of the lower half of the modes. The modes have Bose–Einstein statistics, and the structure is frozen at every temperature. Anharmonicity, the long free paths of sound waves, any electrons' heat and a film's interfaces are left out.", "known_error": "It usually reads low, and it failed its check on films. For about 55 bulk oxide glasses at room temperature, it gave a median 0.8 of the measured value, and 0.65 to 1.1 for eight in ten. About a quarter of those were measured as diffusivities, which we multiplied by our own heat capacities. For 19 oxide and nitride films the median was 0.8 too, but that range was 0.5 to 1.6, and it predicted the changes between one laboratory's films no better than assuming none. In–Zn and In–Ga–Zn oxides read 0.45 to 0.75, and no oxide of Hf or Zr could be checked. Other temperatures are nearly unchecked, and the cold values can be much lower still, as Si₃N₄'s was at 100 K.", "cautions": ["Some of these results are doubtful; see the notes after them."], "at_300_k_w_per_m_k": 0.888, "along_x_y_and_z_at_300_k_w_per_m_k": [0.842, 1.04, 0.786], "by_temperature_w_per_m_k": {"100 K": 0.436, "150 K": 0.608, "200 K": 0.732, "250 K": 0.822, "300 K": 0.888, "400 K": 0.974, "500 K": 1.02, "600 K": 1.05}, "notes_on_the_results": {"cautions": ["In this cell, some interpolated modes away from Γ are imaginary, and are left out."]}}, "dielectric_response": {"method": "Perturbation theory in r²SCAN+rVV10 by our DFT code, on a shifted 2×2×2 mesh, with the ions' part from the harmonic modes at Γ. One soft mode can dominate that part in a cell.", "known_error": "These weren't themselves checked against measurements. In 356 oxide cells both constants were a median 2% above those of a method in VASP, whose static constant erred by about 25% against measured oxides. That one was 1.6 to 1.8 times too high for five of nine films with much La or Zr, and only 0.4 to 0.6 of the four highest measured constants, those of Nb₂O₅, SrTa₂O₆, LaLuO₃ and a bismuth borate.", "electronic_dielectric_constant": 4.33, "static_dielectric_constant": 24.4, "mean_born_charges_e": {"La": 4.49, "Nb": 5.7, "O": -2.36, "Si": 3.91, "Ti": 4.87}}, "run_times": ["r²SCAN+rVV10 relaxation, perturbation theory with a field and Allen–Feldman sums in our DFT code (102 atoms): 486 s on 16 vCPUs (AMD EPYC)."]}